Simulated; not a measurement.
{"formula": "CoTi4S8", "space_group": "C2/m", "property": "magnetic ground state among collinear orders", "method": {"name": "r²SCAN", "program": "dft", "known_error": "On metals of V to Ni other than oxides and halides in our tests, it told rightly whether a magnet has a net moment or is an antiferromagnet in 82 of 96, made strong magnets' net moments 14% too large on average, and gave moments to 13 of 22 that have no magnetic order."}, "notes": ["The moments are spins alone, and a site's is that within a sphere whose radius is about 0.4 of its atom's shortest bond.", "A label such as Ti1 counts that element's sites, in the structure's order.", "Moments that are too large can reverse the polarisation's sign, as they do in iron.", "In our tests r²SCAN made most magnetic metals' net moments too large, a few by over half. A weak moment can be several times too large, and even a large one may not be real.", "Without a U, r²SCAN can turn an insulating sulfide or selenide with moments into a metal, as r²SCAN did GaV₄S₈ in our tests, though most such metals had no gap in HSE06 either."], "caution": "Some of these results are doubtful; see the notes after them.", "structure": {"cell": {"a": 11.38, "b": 6.829, "c": 8.179, "beta": 133.77}, "sites": [["Co", "2a", 0, 0, 0], ["Ti", "4h", 0, 0.258, 0.5], ["Ti", "4i", 0.2565, 0, 0.0051], ["S", "4i", 0.0359, 0, 0.329], ["S", "4i", 0.4562, 0, 0.666], ["S", "8j", 0.2067, 0.2465, 0.1669]], "relaxed_in": "r²SCAN", "starting_structure": "a calculated one from the Materials Project"}, "values": {"magnetic_order": "ferromagnetic", "kind_of_order_is_decided_in_this_method": false, "net_moment_μB_per_formula_unit": 1.46, "magnetisation_T": 0.074, "site_moments_μB": {"Co": 1.82, "Ti1": -0.09, "Ti2": -0.11}, "spin_polarisation_at_fermi_level_percent": -30, "list_of_orders": [{"order": "parallel spins", "energy_meV_per_magnetic_atom": 0}, {"order": "spins opposed in 1/4 of the Co–Co pairs at 6.64 Å and 2/3 at 6.82 Å", "energy_meV_per_magnetic_atom": 6.2}, {"order": "spins opposed in half of the Co–Co pairs at 6.64 Å and 2/3 at 6.82 Å", "energy_meV_per_magnetic_atom": 9.2}, {"order": "spins opposed in none of the Co–Co pairs at 6.64 Å and 2/3 at 6.82 Å", "energy_meV_per_magnetic_atom": 9.9}, {"order": "spins opposed in all of the Co–Co pairs at 6.64 Å and none at 6.82 Å", "energy_meV_per_magnetic_atom": 19.9}]}, "ground_state": {"method": "r²SCAN", "program": "dft", "energy_above_hull_meV_per_atom": 0}, "notes_on_the_results": {"notes": ["By their coarse meshes of k-points, the list's energies can be several meV off.", "The polarisation is averaged over about 0.1 eV, and is negative since it favours the minority spin.", "The magnetic order is undecided, since the lowest states are too close to rank with confidence. One of them has opposed spins and no net moment, and the values are for another.", "This is the lowest state found from seven collinear starts. The list's distances and energies, per Co, are from rougher runs with fewer k-points, on the structure relaxed from parallel spins. With the two compared states relaxed and with the full k-points, the best other state of short period lies 6.8 meV per Co higher. An order that turns over less often, as with two layers up and two down, lies closer to parallel spins, at +3.6 meV per Co with the full k-points, but isn't counted as the best other state. The list leaves out further states, from +27 up."]}}